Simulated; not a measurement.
{"formula": "GaAlSb2", "space_group": "P-4m2", "property": "a dopant's or impurity's charge states, levels and formation energy", "of": {"defect": "Cu on Al's site"}, "series": ["Guests on Al's site in GaAlSb2 (P-4m2)", "Cu on Al's site in different crystals"], "results": {"r²SCAN+rVV10": {"method": {"name": "r²SCAN+rVV10 supercell at one k-point, searched from several starting structures in PBEsol, corrected for its size, and set against HSE06's band edges, with the energies of the states that are stable or nearly so from a larger supercell of 96 atoms at four k-points", "program": "VASP 6.6.1 for the supercells and the alignment of the band edges, and our DFT code for the host's permittivities, gap in HSE06 and competing phases, with our own scripts for the search, the relaxations and the size correction", "known_error": "As it's run here, against 45 measured levels of 3d metals on a site (19 in Si or Ge), this method was 0.21 eV off on average, or 17% of the gap (101% at worst), and mostly too high, where guessing mid-gap is 24% off. Any that it didn't find in the gap (8) count as at its edge. That missed our pass mark, since it often mistook the change from one guest to another. As it's run here, 30 levels of 3d metals were 0.19 eV from measured ones on average, or 22% of their mean depth, and mostly too high. Any that it didn't find in the gap (1) count as at its edge. The tests of the method as it's run here weren't blind: the calculation, and our rules for which values count, were refined after results on those cases had been seen, though nothing was fitted to them. With earlier builds and no larger supercell, a blind test passed our mark on 28 levels of Ti to Cu, nearly all in tetrahedral semiconductors, whose depths were 0.18 eV from measured ones on average (21% of the mean depth), though both in gaps of over 3.5 eV were 0.8 eV too high. Formation energies were checked only for 8 interstitial 3d metals in Si, and were 0.43 eV (16%) from measured ones on average, and mostly too low.", "formation_energies": "They are VASP's, all raised by 0.06 eV, which is our DFT code's difference from it on single points at a charge of −2, each with its own elements. That is because VASP's PAW files here are lighter."}, "values": {"host_band_gap_in_HSE06_eV": 1.09, "stable_charges": [0, -1, -2], "transition_levels": [{"charges": "0/-1", "above_valence_band_eV": 0.28, "below_conduction_band_eV": 0.81}, {"charges": "-1/-2", "above_valence_band_eV": 0.4, "below_conduction_band_eV": 0.69}], "formation_energy_with_fermi_level_at_valence_band_top_eV": {"0": 1.58, "-1": 1.86, "-2": 2.26}, "formation_energy_with_fermi_level_in_mid_gap_eV": 1.17, "growth_for_these_energies": {"favours_the_defect": "most", "chemical_potentials_from_elements_at_0_K_eV": {"Cu": -0.11, "Al": -0.48}, "in_equilibrium_with": ["elemental Sb", "solid Cu₉Al₄ from the Materials Project", "solid AlSb from the Materials Project"]}, "unpaired_electrons": {"0": null, "-1": 1, "-2": 0}}, "bader_charges": {"method": "Bader's partition of r²SCAN+rVV10's density in our DFT code, on VASP's structures and spins, in units of e. They are usually much smaller than formal charges.", "by_the_cell's_charge": {"0": {"guest": -0.01, "atom_that_it_replaces": 1.84, "nearest_neighbours": [{"element": "Sb", "count": 4, "mean_charge": -0.64, "in_the_perfect_crystal": -1.12}]}, "−1": {"guest": -0.02, "atom_that_it_replaces": 1.84, "nearest_neighbours": [{"element": "Sb", "count": 4, "mean_charge": -0.68, "in_the_perfect_crystal": -1.12}]}, "−2": {"guest": -0.04, "atom_that_it_replaces": 1.84, "nearest_neighbours": [{"element": "Sb", "count": 4, "mean_charge": -0.73, "in_the_perfect_crystal": -1.12}]}}}, "second_code": {"method": "Our DFT code repeated the stable states in r²SCAN+rVV10 as single points on VASP's structures and spins, with its own PAW files and its own energies of the elements. It then searched each for a lower electronic state, with the spin free and the atoms held. The structures, the band edges, any change in a larger supercell and any hydrogen-like estimate are taken from the first calculation, so those aren't checked.", "levels_above_valence_band": {"(0/−1)": {"VASP_eV": 0.28, "dft_eV": 0.28, "difference_as_percent_of_the_gap": 0.3}, "(−1/−2)": {"VASP_eV": 0.4, "dft_eV": 0.4, "difference_as_percent_of_the_gap": 0.1}}, "formation_energy_from_the_elements_in_mid_gap": {"VASP_eV": 1.47, "dft_eV": 1.53, "difference_as_percent": 4.1}, "search_by_charge": {"0": "It found a state 0.14 eV below its first run, with no net spin.", "−1": "It found no state more than 0.05 eV lower.", "−2": "It found no state more than 0.05 eV lower."}}}, "HSE06": {"method": {"name": "HSE06 supercell at one k-point, with the atoms relaxed from where r²SCAN+rVV10 left them after a search in PBEsol, and corrected for its size, with r²SCAN+rVV10's changes of energy in a larger supercell of 96 atoms at four k-points", "program": "Our DFT code, after the semilocal runs in VASP 6.6.1, with our own scripts for the search, the relaxations and the size correction", "known_error": "As it's run here, against 45 measured levels of 3d metals on a site (19 in Si or Ge), this method was 0.18 eV off on average, or 16% of the gap (101% at worst), where guessing mid-gap is 24% off. Any that it didn't find in the gap (7) count as at its edge. That missed our pass mark, since it often mistook the change from one guest to another. As it's run here, 30 levels of 3d metals were 0.18 eV from measured ones on average, or 21% of their mean depth. Any that it didn't find in the gap (5) count as at its edge. The tests of the method as it's run here weren't blind: the calculation, and our rules for which values count, were refined after results on those cases had been seen, though nothing was fitted to them."}, "values": {"host_band_gap_eV": 1.09, "stable_charges": [0, -1, -2], "transition_levels": [{"charges": "0/-1", "above_valence_band_eV": 0.14, "below_conduction_band_eV": 0.96, "doubt": "Its hole may be widely spread, which in so small a cell makes it too deep"}, {"charges": "-1/-2", "above_valence_band_eV": 0.47, "below_conduction_band_eV": 0.62, "doubt": "Its hole may be widely spread, which in so small a cell makes it too deep"}]}}, "DD-RSH-CAM": {"method": {"name": "DD-RSH-CAM supercell at one k-point, with the atoms relaxed from where r²SCAN+rVV10 left them after a search in PBEsol, and corrected for its size, with r²SCAN+rVV10's changes of energy in a larger supercell of 96 atoms at four k-points", "program": "Our DFT code, after the semilocal runs in VASP 6.6.1, with our own scripts for the search, the relaxations and the size correction", "known_error": "As it's run here, against 42 measured levels of 3d metals on a site (19 in Si or Ge), this method was 0.23 eV off on average, or 19% of the gap (89% at worst), where guessing mid-gap is 24% off. Any that it didn't find in the gap (7) count as at its edge. That missed our pass mark, since it often mistook the change from one guest to another. It gave no value for 3 more. As it's run here, 27 levels of 3d metals were 0.44 eV from measured ones on average, or 51% of their mean depth. We count that as a miss. Any that it didn't find in the gap (7) count as at its edge. It gave no value for 3 more, which may be the harder ones. The tests of the method as it's run here weren't blind: the calculation, and our rules for which values count, were refined after results on those cases had been seen, though nothing was fitted to them."}, "values": {"host_band_gap_eV": 1.16, "stable_charges": [0, -1, -2], "transition_levels": [{"charges": "0/-1", "above_valence_band_eV": 0.35, "below_conduction_band_eV": 0.82, "doubt": "Its hole may be widely spread, which in so small a cell makes it too deep"}, {"charges": "-1/-2", "above_valence_band_eV": 0.49, "below_conduction_band_eV": 0.68, "doubt": "Its hole may be widely spread, which in so small a cell makes it too deep"}]}}}, "agreement": "The functionals r²SCAN+rVV10, HSE06 and DD-RSH-CAM agree that this defect can turn negative (an acceptor level), and that it is stable at a charge of 0, −1 and −2. A level counts here however deep it is, and needn't dope the crystal. Of the levels that can be compared, (0/−1) differs most: r²SCAN+rVV10, HSE06 and DD-RSH-CAM put it 26%, 13% and 30% of the way up their gaps, and differ by 17% of the gap. These results aren't independent: the hybrids start from r²SCAN+rVV10's structures and spins, or from each other's, and try no other charge, and r²SCAN+rVV10 takes HSE06's band edges. At a charge of 0 their spins differ, with a net moment of 2 μB in r²SCAN+rVV10, 2 μB in HSE06 and 0 μB in DD-RSH-CAM.", "formation_energy_from_the_elements_in_mid_gap": {"about": "The guest comes from its element at 0 K, and any atom that it replaces returns to its own, so no compound limits their chemical potentials. The Fermi level is in the middle of HSE06's gap, and each method has its own lowest charge there. The elements have r²SCAN's structures and magnetic orders in each method, but for weak moments and moves worth under 0.05 eV, and any change that r²SCAN found in a larger supercell is added in each. Unless it's noted otherwise, the r²SCAN and rev-vdW-DF2 values are VASP's, shifted by our DFT code's difference from it on single points in r²SCAN. The HSE06 value comes from the same code and supercells as its levels, with no dispersion forces. The rev-vdW-DF2 value comes from single points in VASP on r²SCAN's structures and spins, at each charge within 0.5 eV of the lowest in r²SCAN. HSE06's and rev-vdW-DF2's formation energies haven't been checked against measurements.", "r²SCAN+rVV10": {"program": "VASP, shifted towards our DFT code", "charge": -2, "energy_eV": 1.53}, "HSE06": {"program": "our DFT code", "charge": -2, "energy_eV": 1.35, "by_charge_with_fermi_level_at_valence_band_top_eV": {"0": 1.84, "−1": 1.98, "−2": 2.45}}, "rev-vdW-DF2": {"program": "VASP, shifted towards our DFT code", "charge": -2, "energy_eV": 1.28}, "agreement": {"on_the_sign": "they agree", "spread_eV": 0.25, "spread_as_percent_of_the_mean_size": 18}}, "explaining_quantities": {"about": "These are for the first supercell, and the charges that came out stable, except those whose energy is only an estimate. Each functional relaxes from the last one's structure, and stops once it's predicted to gain under 8 meV more (16 in r²SCAN, after its first step), so distances may be a few hundredths of an Å off its own minimum, or still the last one's. One k-point can split bonds that should be equal, by as much as 6% for a soft centre in a narrow gap, and so a splitting of that size doesn't show a real distortion. A guest's move off its site may be false too. Orbitals are Kohn–Sham ones at the supercell's one k-point, which misses the band edges, and count from that functional's own valence-band top with no correction for the cell's charge, so they aren't transition levels. The nearest atoms needn't all be bonded.", "host_band_edges_on_r²SCAN+rVV10's_structure_with_the_mean_potentials_aligned": {"r²SCAN+rVV10": {"valence_band_top_eV": 0.0, "conduction_band_bottom_eV": 0.73}, "HSE06": {"valence_band_top_eV": -0.23, "conduction_band_bottom_eV": 0.86}}, "host_static_permittivity_in_r²SCAN_principal_values": [13.6, 13.6, 13.6], "r²SCAN+rVV10": {"moments_and_shares": "within VASP's atomic spheres", "nearest_atoms_of_the_replaced_atom_Å": {"Sb": [2.66, 2.66, 2.66, 2.66]}, "by_charge": {"0": {"is_settled": false, "no_atom_moved_in_this_functional": true, "nearest_atoms_Å": {"Sb": [2.5, 2.51, 2.53, 2.53]}, "guest_off_its_site_Å": 0.02, "largest_move_of_a_host_atom_Å": 0.17, "the_cell's_moment_μB": 2, "moment_on_the_guest_μB": 0.19, "highest_filled_orbital": {"eV": 0.04, "percent_on_the_guest": 10}, "lowest_empty_orbital": {"eV": -0.05, "percent_on_the_guest": 21}}, "-1": {"no_atom_moved_in_this_functional": true, "nearest_atoms_Å": {"Sb": [2.5, 2.51, 2.51, 2.52]}, "guest_off_its_site_Å": 0.02, "largest_move_of_a_host_atom_Å": 0.16, "the_cell's_moment_μB": 1, "moment_on_the_guest_μB": 0.09, "highest_filled_orbital": {"eV": 0.1, "percent_on_the_guest": 12}, "lowest_empty_orbital": {"eV": 0.26, "percent_on_the_guest": 17}}, "-2": {"no_atom_moved_in_this_functional": true, "nearest_atoms_Å": {"Sb": [2.5, 2.51, 2.51, 2.51]}, "guest_off_its_site_Å": 0.01, "largest_move_of_a_host_atom_Å": 0.16, "the_cell's_moment_μB": 0, "highest_filled_orbital": {"eV": 0.21, "percent_on_the_guest": 18}, "lowest_empty_orbital": {"eV": 1.54, "percent_on_the_guest": 2}}}}, "HSE06": {"moments_and_shares": "Hirshfeld's and Voronoi's, in our DFT code", "nearest_atoms_of_the_replaced_atom_Å": {"Sb": [2.65, 2.65, 2.66, 2.66]}, "by_charge": {"0": {"nearest_atoms_Å": {"Sb": [2.52, 2.53, 2.56, 2.56]}, "guest_off_its_site_Å": 0.02, "largest_move_of_a_host_atom_Å": 0.15, "the_cell's_moment_μB": 2, "moment_on_the_guest_μB": 0.22, "highest_filled_orbital": {"eV": -0.01, "percent_on_the_guest": 5}, "lowest_empty_orbital": {"eV": 0.19, "percent_on_the_guest": 14}}, "-1": {"nearest_atoms_Å": {"Sb": [2.53, 2.53, 2.55, 2.55]}, "guest_off_its_site_Å": 0.02, "largest_move_of_a_host_atom_Å": 0.12, "the_cell's_moment_μB": 1, "moment_on_the_guest_μB": 0.11, "highest_filled_orbital": {"eV": 0.05, "percent_on_the_guest": 6}, "lowest_empty_orbital": {"eV": 0.45, "percent_on_the_guest": 11}}, "-2": {"nearest_atoms_Å": {"Sb": [2.53, 2.53, 2.53, 2.54]}, "guest_off_its_site_Å": 0.01, "largest_move_of_a_host_atom_Å": 0.13, "the_cell's_moment_μB": 0, "highest_filled_orbital": {"eV": 0.15, "percent_on_the_guest": 9}, "lowest_empty_orbital": {"eV": 1.92, "percent_on_the_guest": 1}}}}, "DD-RSH-CAM": {"moments_and_shares": "Hirshfeld's and Voronoi's, in our DFT code", "nearest_atoms_of_the_replaced_atom_Å": {"Sb": [2.65, 2.65, 2.65, 2.65]}, "by_charge": {"0": {"nearest_atoms_Å": {"Sb": [2.53, 2.53, 2.57, 2.58]}, "guest_off_its_site_Å": 0.01, "largest_move_of_a_host_atom_Å": 0.13, "the_cell's_moment_μB": 0, "highest_filled_orbital": {"eV": -0.2, "percent_on_the_guest": 8}, "lowest_empty_orbital": {"eV": 0.41, "percent_on_the_guest": 6}}, "-1": {"nearest_atoms_Å": {"Sb": [2.54, 2.54, 2.55, 2.56]}, "guest_off_its_site_Å": 0.01, "largest_move_of_a_host_atom_Å": 0.11, "the_cell's_moment_μB": 1, "moment_on_the_guest_μB": 0.08, "highest_filled_orbital": {"eV": 0.05, "percent_on_the_guest": 5}, "lowest_empty_orbital": {"eV": 0.5, "percent_on_the_guest": 8}}, "-2": {"nearest_atoms_Å": {"Sb": [2.54, 2.54, 2.54, 2.55]}, "guest_off_its_site_Å": 0.01, "largest_move_of_a_host_atom_Å": 0.12, "the_cell's_moment_μB": 0, "highest_filled_orbital": {"eV": 0.14, "percent_on_the_guest": 7}, "lowest_empty_orbital": {"eV": 1.91, "percent_on_the_guest": 1}}}}}, "structure": {"host": {"relaxed_in": "r²SCAN+rVV10", "relaxed_by": "our DFT code", "cell": {"a": 4.338, "c": 6.129}, "sites": [["Ga", "1a", 0, 0, 0], ["Al", "1c", 0.5, 0.5, 0.5], ["Sb", "2g", 0, 0.5, 0.2487]], "starting_structure": "an ordered model of a disordered alloy, made by putting other elements into a structure from the Materials Project or the Crystallography Open Database and relaxing it with the learned potential PET-OMat"}, "defect_in_r²SCAN+rVV10": {"supercell_vectors_Å": [[-4.338, -8.677, -6.129], [4.338, -8.677, 6.129], [-8.677, 4.338, 6.129]], "the_16_nearest_atoms_from_the_guest_by_charge_Å": {"0, not settled": [["Sb", -2.08, 0.02, -1.38], ["Sb", 2.09, 0.01, -1.39], ["Sb", 0.0, -2.07, 1.44], ["Sb", 0.0, 2.07, 1.45], ["Ga", 2.16, -2.11, -2.99], ["Ga", -2.18, -2.1, -2.99], ["Ga", 2.16, 2.14, -2.99], ["Ga", -2.18, 2.13, -3.0], ["Ga", -2.13, 2.16, 3.01], ["Ga", 2.11, -2.17, 3.02], ["Ga", 2.12, 2.16, 3.03], ["Ga", -2.13, -2.17, 3.02], ["Al", 0.0, -4.33, 0.02], ["Al", -0.02, 4.35, 0.04], ["Al", 4.35, -0.01, -0.03], ["Al", -4.35, 0.02, -0.02]], "-1": [["Sb", 2.05, 0.01, -1.43], ["Sb", -2.06, 0.0, -1.43], ["Sb", -0.02, -2.03, 1.48], ["Sb", -0.01, 2.05, 1.48], ["Al", -0.01, -4.28, 0.03], ["Ga", 2.1, -2.18, 3.03], ["Ga", 2.18, 2.11, -3.03], ["Ga", 2.19, -2.1, -3.03], ["Al", -0.02, 4.29, 0.02], ["Ga", -2.19, 2.1, -3.03], ["Ga", -2.19, -2.1, -3.03], ["Al", 4.3, 0.01, -0.04], ["Ga", 2.1, 2.19, 3.04], ["Ga", -2.12, 2.19, 3.03], ["Ga", -2.12, -2.18, 3.05], ["Al", -4.31, 0.01, -0.04]], "-2": [["Sb", 0.0, -2.06, 1.43], ["Sb", -2.04, 0.0, -1.45], ["Sb", 0.0, 2.06, 1.43], ["Sb", 2.05, 0.0, -1.45], ["Ga", 2.09, -2.19, 3.02], ["Ga", -2.1, -2.18, 3.03], ["Ga", -2.1, 2.2, 3.01], ["Ga", -2.19, 2.1, -3.02], ["Ga", -2.19, -2.1, -3.03], ["Ga", 2.18, 2.11, -3.03], ["Ga", 2.09, 2.21, 3.03], ["Ga", 2.2, -2.1, -3.03], ["Al", 4.3, 0.01, -0.05], ["Al", -4.3, 0.01, -0.06], ["Al", -0.01, -4.3, 0.05], ["Al", -0.02, 4.31, 0.04]]}}}, "notes": {"on all the methods": ["Charges from +2 to −4 were calculated, in a supercell of 48 atoms whose images lie 11.5 Å apart. There, at one mean-value k-point, away from Γ, VASP relaxed 40 defect structures with PBEsol, and then, with r²SCAN+rVV10, the best at each charge that the defect held. A relaxation stops, often at its first step in the second functional, once it is predicted to gain under 4 meV more in the first or 8 meV in the second (16 after its first step), and that gain is counted. One that runs out of steps may have up to 50 meV left. The size correction (after Kumagai and Oba) uses a static permittivity of 13.6. Of the structures in PBEsol, 16 began from random distortions, at charges of +1, 0, −1 and −2. Where PBEsol left other forms near the best there, the lowest few were relaxed in r²SCAN+rVV10 too. That stage found no clearly lower state that is counted.", "Only the nearest neighbours are listed, so longer bonds may be left out.", "Every value leaves out spin–orbit coupling, which in r²SCAN+rVV10 narrows the host's gap by 0.21 eV (28%).", "The host was relaxed with its symmetry kept. On a coarser k-mesh that both codes took, VASP's gap with the supercell's PAW files differs from our DFT code's in HSE06 by +0.032 eV (+2.9%), and in DD-RSH-CAM by +0.132 eV (+11.2%). The conduction-band bottom is set by our DFT code's gap, so depths below it from VASP's cells would change by as much against VASP's own.", "DD-RSH-CAM's share of exact exchange comes from the electronic permittivity in r²SCAN, and wasn't made self-consistent. Fitted to the screening in the random-phase approximation on r²SCAN's bands, its inverse range is 1.15 Å⁻¹.", "The search can still miss a lower structure. In 91 settled defects of a random sample, twelve further random starting structures at each charge that they held lowered the least energy at some Fermi level by over 0.1 eV in 11, in r²SCAN's first supercell. The median of those falls was 0.4 eV (17% of the gap), and the largest 1.9 eV. Counting unstable charges too, 27 of 424 states fell by over 0.1 eV. This record's values include no such further random structures.", "To scale any error here, 0.1 eV is 9.1% of this crystal's gap in HSE06. The tests and other runs of ours that the methods' notes cite mostly used earlier builds of the programs."], "on r²SCAN+rVV10": ["At a charge of 0, r²SCAN+rVV10 in our DFT code has a state with no net spin that lies 0.14 eV lower on the same structure. It has a carrier in a wide orbital, which that functional's narrow gap favours, so it may be false.", "Aligned by the mean electrostatic potential, HSE06's valence-band top lies 0.23 eV below r²SCAN+rVV10's, and its conduction-band bottom 0.13 eV above r²SCAN+rVV10's, whose gap is 0.73 eV with the supercell's settings. Unless it is said below, a deep level stays put while those edges move, so its depth changes by that edge's shift.", "With r²SCAN+rVV10, VASP also relaxed the states that are stable or nearly so in a larger supercell, of 96 atoms whose images lie 15.0 Å apart, and corrected them likewise. That changed their energies by +0.10 eV at +1, +0.03 eV at 0, +0.06 eV at −1 and −0.04 eV at −2. In that cell they and the perfect crystal were last relaxed with four k-points in place of one, which by itself changed their energies by up to 0.01 eV, except that a state with a trapped or a widely spread carrier kept one, and takes that change from a state without it. The results include those changes, while the structures and the relaxation that follows a capture are the first cell's. Any other charge takes the change of the nearest one that was repeated. Counting from the valence-band top, the first cell alone gave (0/−1) at 0.25 eV; (−1/−2) at 0.50 eV. A still larger cell might move (−1/−2) by up to as much again, either way.", "At a charge of 0 and −1 the hole has a wide orbital made of the band's own states, so that hole's energy is counted from the valence-band top, and moves with it from r²SCAN to HSE06.", "At a charge of −2, it has 4 Sb at 2.51 Å, where Al had 4 Sb at 2.66 Å. At a charge of −1, with one unpaired electron and 38% of the atoms' spin on one Cu and two Sb, it has 4 Sb at 2.51 Å, where Al had 4 Sb at 2.66 Å. At a charge of 0, with two unpaired electrons and 34% of the atoms' spin on one Cu and two Sb, it has 4 Sb at 2.50 to 2.53 Å, where Al had 4 Sb at 2.66 Å.", "These energies put the crystal 4 meV per atom above its competing phases of other formulas, which is within the functional's error, so it is taken as level with them, which narrows the chemical potentials' range or fixes them.", "The following capture's numbers are only for information, and aren't settled, since a carrier has a wide orbital, which so small a cell confines. At a charge of −1 the defect can capture an electron from the conduction-band bottom, which frees 0.69 eV. The atoms then move, by 1.0 amu^½ Å in mass-weighted distance, and give 0.06 eV to phonons, so the emission peaks at 0.64 eV. Of that relaxation, 0.02 eV is the correction for the cell's size, mostly for the ions' polarisation beyond it. The motion and its forces are only those within the cell. They relax too little within the cell for the phonons' energy to be told from noise, but by a classical estimate the band is 0.13 eV wide at half its height at 300 K. As it came, that energy is 29 meV, for a Huang–Rhys factor of 1.9, which is only for information. The two states' parabolas cross 1.8 eV up, which is the classical barrier to capture without light. Any error in HSE06's gap passes into these energies.", "Where Cu has a partly filled d or f shell, its levels are less sure, since r²SCAN misplaces such a shell. The spin isn't settled, since in the first supercell, with no unpaired electrons the charge of 0 lies only about 0.02 eV higher than with two.", "With the Fermi level at the valence-band top, the formation energy is 2.36 eV at a charge of +2 and 1.89 eV at +1. By these runs those charges are never stable, and in a larger cell the defect may not keep them.", "The charge −1 is stable by only 0.06 eV, which is within this method's error, so it may not be stable at all.", "The chemical potentials rest on energies at 0 K in r²SCAN+rVV10, by our DFT code, of the elements, the host and any competing phases, each relaxed within its symmetry and searched for lower magnetic states in small cells. Those phases were picked from lists of known and predicted crystals by earlier calculations and learned potentials' estimates, so one may have been missed. Unmeasured cells that seem to be only the host with a little of the guest weren't counted."], "on HSE06": ["Our DFT code then relaxed the perfect cell and seven of the defect's structures in HSE06, on the same lattice but without dispersion forces. The perfect cell's atoms moved by up to 0.01 Å, which gained 0.00 eV, and the defect's structures were given the same moves beforehand. The valence-band top and the gap of 1.09 eV are HSE06's by our DFT code for the crystal's own cell, whose atoms were relaxed likewise, but on a k-mesh and with its symmetry kept. That hardly changed the gap.", "A carrier is widely spread in the hybrid. In so small a cell such a hole's exchange with itself and the size correction tend to make its level too deep, and it may really be shallow.", "At each structure's end our DFT code searched for a lower electronic state, with the net spin free. The atoms were held in that search, so it can miss a state that is lower only once they have moved. At a charge of 0 it found a state 0.09 eV lower, with a net moment of 0.0 μB, which isn't counted, since a carrier is in a band or a wide orbital there, which gains too much by exchange with itself in so small a cell.", "With r²SCAN+rVV10, VASP also relaxed the states that are stable or nearly so in a larger supercell, of 96 atoms whose images lie 15.0 Å apart, and corrected them likewise. That changed their energies by +0.10 eV at +1, +0.03 eV at 0, +0.06 eV at −1 and −0.04 eV at −2. In that cell they and the perfect crystal were last relaxed with four k-points in place of one, which by itself changed their energies by up to 0.01 eV, except that a state with a trapped or a widely spread carrier kept one, and takes that change from a state without it. HSE06 wasn't run in that cell, and its energies at those charges are given the same changes. A still larger cell might move a level by up to as much again, either way. Any other charge takes the change of the nearest one that was repeated.", "As the Fermi level rises through the gap, the defect's charge goes from 0 to −1, then −2. (0/−1) lies 0.14 eV above the valence-band top and 0.96 eV below the conduction-band bottom. (−1/−2) lies 0.47 eV above the valence-band top and 0.62 eV below the conduction-band bottom. No positive state was found to be stable in the gap (though the crossing (+1/0) lies only 0.04 eV inside the valence band).", "Counting from the valence-band top, the study from r²SCAN+rVV10's energies, in the same gap, has (0/−1) at 0.28 eV; (−1/−2) at 0.40 eV.", "At a charge of −2, it has 4 Sb at 2.53 Å, where Al had 4 Sb at 2.66 Å. At a charge of −1, with one unpaired electron and 38% of the atoms' spin on two Sb and one Cu, it has 4 Sb at 2.53 to 2.55 Å, where Al had 4 Sb at 2.66 Å. At a charge of 0, with two unpaired electrons and 45% of the atoms' spin on four Sb and one Cu, it has 4 Sb at 2.52 to 2.56 Å, where Al had 4 Sb at 2.66 Å.", "The defect's own relaxation in HSE06 gained 0.03 eV at +2, 0.03 eV at +1, 0.03 eV at 0, 0.03 eV at −1 and 0.02 eV at −2. At a charge of 0 and −1 a carrier has a wide orbital, which in so small a cell gains up to 0.09 eV too much by exchange with itself, so it may be bound that much less.", "The following capture's numbers are only for information, and aren't settled, since a carrier has a wide orbital, which so small a cell confines. At a charge of −1 the defect can capture an electron from the conduction-band bottom, which frees 0.62 eV. The atoms then move, by 1.2 amu^½ Å in mass-weighted distance, and give 0.08 eV to phonons, so the emission peaks at 0.54 eV. Of that relaxation, 0.03 eV is the correction for the cell's size, mostly for the ions' polarisation beyond it. The motion and its forces are only those within the cell. They relax too little within the cell for the phonons' energy to be told from noise, but by a classical estimate the band is 0.15 eV wide at half its height at 300 K. As it came, that energy is 29 meV, for a Huang–Rhys factor of 2.8, which is only for information. The two states' parabolas cross 0.93 eV up, which is the classical barrier to capture without light. Any error in HSE06's gap passes into these energies.", "Where Cu has a partly filled d or f shell, its levels are less sure, since its starting structures and spins come from semilocal functionals, and a hybrid too can misplace such a shell.", "These further numbers aren't settled. Another state at a charge of 0 isn't counted, since a carrier has a wide orbital, which in so small a cell gains too much by exchange with itself. If it is counted, then by HSE06's own states, at +2, +1, 0, −1 and −2, (0/−1) lies 0.31 eV above the valence-band top. The energy of so spread a hole depends on the cell. At its one k-point, the perfect crystal's highest filled level lies 0.19 eV below the valence-band top, and the hole gains up to 0.09 eV by exchange with itself."], "on DD-RSH-CAM": ["Our DFT code then relaxed the perfect cell and seven of the defect's structures in DD-RSH-CAM, on the same lattice but without dispersion forces. The perfect cell's atoms moved by up to 0.02 Å, which gained 0.02 eV, and the defect's structures were given the same moves beforehand. The valence-band top and the gap of 1.16 eV are DD-RSH-CAM's by our DFT code for the crystal's own cell, whose atoms were relaxed likewise, but on a k-mesh and with its symmetry kept. That narrowed the gap by 0.01 eV. DD-RSH-CAM's share of exact exchange falls from 100% at short range to 8% at long range, which is the inverse of the crystal's electronic permittivity, and is half way between at 0.4 Å.", "A carrier is widely spread in the hybrid. In so small a cell such a hole's exchange with itself and the size correction tend to make its level too deep, and it may really be shallow.", "At each structure's end our DFT code searched for a lower electronic state, with the net spin free. The atoms were held in that search, so it can miss a state that is lower only once they have moved. At a charge of 0 the state that counts is that search's, with no net spin, and lies 0.18 eV below the state with two unpaired electrons from which the search began, which is part of its gain on relaxing.", "With r²SCAN+rVV10, VASP also relaxed the states that are stable or nearly so in a larger supercell, of 96 atoms whose images lie 15.0 Å apart, and corrected them likewise. That changed their energies by +0.10 eV at +1, +0.03 eV at 0, +0.06 eV at −1 and −0.04 eV at −2. In that cell they and the perfect crystal were last relaxed with four k-points in place of one, which by itself changed their energies by up to 0.01 eV, except that a state with a trapped or a widely spread carrier kept one, and takes that change from a state without it. DD-RSH-CAM wasn't run in that cell, and its energies at those charges are given the same changes. A still larger cell might move a level by up to as much again, either way. Any other charge takes the change of the nearest one that was repeated.", "As the Fermi level rises through the gap, the defect's charge goes from 0 to −1, then −2. (0/−1) lies 0.35 eV above the valence-band top and 0.82 eV below the conduction-band bottom. (−1/−2) lies 0.49 eV above the valence-band top and 0.68 eV below the conduction-band bottom. No positive state was found to be stable in the gap (though the crossing (+1/0) lies only 0.18 eV inside the valence band).", "Counting from the valence-band top, the study from r²SCAN+rVV10's energies, in HSE06's gap of 1.1 eV, has (0/−1) at 0.28 eV; (−1/−2) at 0.40 eV. That puts (0/−1) 0.81 eV and (−1/−2) 0.69 eV below HSE06's conduction-band bottom.", "At a charge of −2, it has 4 Sb at 2.54 Å, where Al had 4 Sb at 2.65 Å. At a charge of −1, with one unpaired electron and 34% of the atoms' spin on two Sb and one Cu, it has 4 Sb at 2.54 to 2.56 Å, where Al had 4 Sb at 2.65 Å. At a charge of 0, it has 4 Sb at 2.53 to 2.58 Å, where Al had 4 Sb at 2.65 Å.", "The defect's own relaxation in DD-RSH-CAM gained 0.05 eV at +2, 0.06 eV at +1, 0.24 eV at 0, 0.06 eV at −1 and 0.06 eV at −2. At a charge of 0 and −1 a carrier has a wide orbital, which in so small a cell gains up to 0.14 eV too much by exchange with itself, so it may be bound that much less.", "The following capture's numbers are only for information, and aren't settled, since a carrier has a wide orbital, which so small a cell confines. At a charge of −1 the defect can capture an electron from the conduction-band bottom, which frees 0.68 eV. The atoms then move, by 1.2 amu^½ Å in mass-weighted distance, and give 0.07 eV to phonons, so the emission peaks at 0.60 eV. Of that relaxation, 0.02 eV is the correction for the cell's size, mostly for the ions' polarisation beyond it. The motion and its forces are only those within the cell. They relax too little within the cell for the phonons' energy to be told from noise, but by a classical estimate the band is 0.14 eV wide at half its height at 300 K. As it came, that energy is 29 meV, for a Huang–Rhys factor of 2.5, which is only for information. The two states' parabolas cross 1.2 eV up, which is the classical barrier to capture without light. Any error in DD-RSH-CAM's gap passes into these energies.", "Where Cu has a partly filled d or f shell, its levels are less sure, since its starting structures and spins come from semilocal functionals, and a hybrid too can misplace such a shell.", "The charge −1 is stable by only 0.07 eV, which is within this method's error, so it may not be stable at all."]}, "run_times": ["HSE06 single point, with a search for lower states, in our DFT code, 2 runs (48 atoms): 124 to 156 s each on 8 vCPUs (AMD EPYC).", "HSE06 relaxation, with a search for lower states, in our DFT code, 8 runs (48 atoms): 268 to 1,338 s each on 8 vCPUs (AMD EPYC, Intel Xeon).", "HSE06 band edges of the host in our DFT code, 2 runs (4 atoms): 12 to 14 s each on 16 vCPUs (Intel Xeon).", "HSE06 relaxation of the host's own cell in our DFT code (4 atoms): 20 s on 8 vCPUs (Intel Xeon).", "DD-RSH-CAM single point, with a search for lower states, in our DFT code, 2 runs (48 atoms): 165 to 342 s each on 8 vCPUs (AMD EPYC, Intel Xeon).", "DD-RSH-CAM relaxation, with a search for lower states, in our DFT code, 8 runs (48 atoms): 171 to 4,119 s each on 8 vCPUs (AMD EPYC, Intel Xeon).", "DD-RSH-CAM band edges of the host in our DFT code, 2 runs (4 atoms): 16 to 21 s each on 16 vCPUs (Intel Xeon).", "DD-RSH-CAM relaxation of the host's own cell in our DFT code (4 atoms): 11 s on 8 vCPUs (AMD EPYC).", "HSE06 single point of a reference in our DFT code, 2 runs (1 atoms): 7 to 14 s each on 8 vCPUs (AMD EPYC).", "r²SCAN+rVV10 single point, with a search for lower states, in our DFT code, 4 runs (48 atoms): 40 to 81 s each on 8 vCPUs (AMD EPYC).", "r²SCAN+rVV10 single point of a reference in our DFT code, 2 runs (1 atoms): 2 to 3 s each on 8 vCPUs (AMD EPYC)."]}